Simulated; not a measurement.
{"formula": "BaCe2AgS5", "space_group": "I4/mcm", "property": "band gap", "method": {"name": "HSE06, without phonons or spin–orbit coupling", "program": "dft", "known_error": "In our tests HSE06 left no gap in two magnets that are measured to have one of about 1 eV or more."}, "notes": ["The calculation keeps the crystal's symmetry, so it could miss a gap that needs orbitals or charges to order, or atoms to pair.", "The remaining notes are on the crystal's structure and ground state.", "r²SCAN leaves the 4f electron of trivalent Ce at the Fermi level, which can make an insulator a metal. A partly filled 4f shell has several states in r²SCAN, and a calculation can end in one that is up to 0.1 eV per atom above the lowest.", "r²SCAN can choose the wrong magnetic order, or give one to a crystal that really has none."], "caution": "Some of these results are doubtful; see the notes after them.", "structure": {"cell": {"a": 7.78, "c": 14.22}, "sites": [["Ag", "4b", 0, 0.5, 0.25], ["Ba", "4a", 0, 0, 0.25], ["Ce", "8h", 0.1592, 0.6592, 0], ["S", "4c", 0, 0, 0], ["S", "16l", 0.1559, 0.6559, 0.3746]], "relaxed_in": "r²SCAN", "starting_structure": "a calculated one from the Alexandria database"}, "values": {"band_gap_eV": 0.0, "sizes_of_the_largest_moments_within_atomic_spheres_μB": {"Ce": 0.81, "S": 0.12}}, "ground_state": {"method": "r²SCAN", "program": "dft", "energy_above_hull_meV_per_atom": 30, "band_gap_eV": 0.21, "magnetic_order": "ferromagnetic", "kind_of_order_is_decided_in_this_method": false}, "notes_on_the_results": {"notes": ["HSE06 closes the semilocal gap, though in our runs on magnetic salts it nearly always widened so narrow a gap, so its electrons may have settled in another state.", "The valence and conduction bands overlap, by at least 0.28 eV.", "It isn't counted as a half-metal in HSE06: the minority spin has a gap of 1.91 eV, but the Fermi level lies at or beyond its lower edge.", "HSE06's state is the lower of two that were found with the d or f orbitals filled differently, by 11 meV per atom.", "The remaining notes are on the crystal's structure and ground state.", "The magnetic order is undecided, since the lowest states are too close to rank with confidence."]}, "run_times": {"this_property": ["HSE06 single point with band energies, 2 runs (18 atoms, 16 k-points, bands at 4 k-points, spin-polarised): 9.2 to 23 min each on 16 vCPUs (Intel Xeon).", "PBEsol+U single point, 2 runs (18 atoms, 9 k-points, spin-polarised): 24 to 65 s each on 4 vCPUs (Intel Xeon).", "PBEsol+U search for the lowest filling of the orbitals (18 atoms, 9 k-points, spin-polarised, light settings): 3.9 min on 4 vCPUs (Intel Xeon).", "Together these used 9.1 vCPU-hours."]}}